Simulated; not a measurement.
{"formula": "ZrCoSb", "space_group": "F-43m", "property": "the elastic constants, and the bulk, shear and Young's moduli, in a hybrid", "method": {"name": "small strains in a hybrid, starting from the crystal as relaxed in r²SCAN0", "program": "dft", "run_in": "r²SCAN0", "as_run": ["The DFT code strained the relaxed crystal in r²SCAN0. Its stresses are corrected for a coarse k-mesh by runs of r²SCAN."], "in_general": "The crystal is strained slightly along each independent direction, in the hybrid that relaxed it and its own magnetic order. Each cell's atoms are relaxed on a coarse k-mesh, and r²SCAN's change of stress on a fine one corrects for that, except in a magnetic or correlated insulator, or where a strain nearly closes r²SCAN's gap. The moduli are Hill's means at 0 K. The DFT code relaxes the crystal and each strained cell's atoms, and gives the stresses. Our own scripts combine them and fit the constants."}, "notes": ["The DFT code strained the relaxed crystal in r²SCAN0. Its stresses are corrected for a coarse k-mesh by runs of r²SCAN."], "structure": {"cell": {"a": 6.014}, "sites": [["Zr", "4a", 0, 0, 0], ["Co", "4c", 0.25, 0.25, 0.25], ["Sb", "4b", 0.5, 0.5, 0.5]], "relaxed_in": "r²SCAN0", "starting_structure": "a calculated one from the Open Quantum Materials Database"}, "values": {"bulk_modulus_in_GPa": 160, "shear_modulus_in_GPa": 96, "Young's_modulus_in_GPa": 241}, "notes_on_the_results": {"notes": ["Elastic constants in GPa (atoms relaxed under strains of about 1%): C₁₁ = 326, C₁₂ = 77.4, C₄₄ = 81.2.", "A polycrystal, by Hill's mean: bulk modulus 160 GPa, shear modulus 96.3 GPa, Young's modulus 241 GPa, Poisson's ratio 0.25.", "Held at the hybrid's lattice and not its own, and with its atoms relaxed, r²SCAN gives a bulk modulus of 163 GPa and a shear modulus of 92.2 GPa."]}, "run_times": {"this_calculation": ["r²SCAN relaxation in a fixed cell for the elastic constants, 3 runs (3 atoms, 7×7×7 k-mesh): from 3 s (1 step) to 12 s (3 steps) on 4 vCPUs, summing to 22 s.", "r²SCAN0 relaxation in a fixed cell for the elastic constants, 2 runs (3 atoms, 5×5×5 k-mesh): 7 s (2 steps) and 10 s (3 steps) on 16 vCPUs (AMD EPYC).", "r²SCAN single point for the elastic constants, 4 runs (3 atoms): from 3 s (5×5×5 k-mesh) to 7 s (7×7×7 k-mesh) on 4 vCPUs, summing to 21 s.", "Together these used 7.4 vCPU-minutes."]}}